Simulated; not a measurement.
{"formula": "C4H17N2O12P3Zn2", "space_group": "Pc", "property": "spin–orbit splittings at the band edges", "method": {"name": "r²SCAN with spin–orbit coupling", "program": "dft", "known_error": "In our tests on 11 semiconductors with no atom heavier than tellurium, r²SCAN's split-off energies were typically 5% under the measured ones (in Carrier and Wei, arXiv:cond-mat/0403409), while its gaps are usually too narrow, and its spin splittings have had only one test against measurement (Sakano et al., arXiv:1205.3005)."}, "notes": ["The bands, and so the gap, were made self-consistent with spin–orbit coupling, with no atom moved.", "Coordinates of k are in the reciprocal axes of the conventional cell.", "The remaining notes are on the crystal's structure and ground state.", "The gap in r²SCAN+rVV10 is typically 20 to 30% too narrow, by our tests."], "structure": {"cell": {"a": 11.808, "b": 5.034, "c": 15.522, "beta": 129.05}, "sites": [["N", "2a", -0.0049, 0.0183, -0.0005], ["N", "2a", 0.4987, 0.2514, 0.6627], ["H", "2a", 0.0285, 0.0422, 0.576], ["H", "2a", 0.0109, 0.297, 0.2694], ["H", "2a", 0.0809, 0.0153, 0.9157], ["H", "2a", 0.1963, 0.3554, 0.5671], ["H", "2a", 0.1644, 0.2431, 0.0267], ["H", "2a", 0.2927, 0.0987, 0.6653], ["H", "2a", 0.3053, 0.2853, 0.2864], ["H", "2a", 0.3214, 0.2793, 0.4924], ["H", "2a", 0.3731, -0.0453, 0.5476], ["H", "2a", 0.4958, 0.4397, 0.6887], ["H", "2a", 0.5347, 0.1179, 0.7258], ["H", "2a", 0.5743, 0.2545, 0.6499], ["H", "2a", 0.6797, 0.2244, 0.2823], ["H", "2a", 0.8101, 0.2272, 0.9542], ["H", "2a", 0.9738, 0.4176, 0.0264], ["H", "2a", 0.9256, 0.1258, 0.4431], ["H", "2a", 0.8781, 0.3265, 0.8839], ["Zn", "2a", 0.4789, 0.1799, 0.9263], ["Zn", "2a", 0.8366, 0.208, 0.6241], ["C", "2a", 0.1224, 0.0415, 0.0009], ["C", "2a", 0.2418, 0.1567, 0.5798], ["C", "2a", 0.3551, 0.1556, 0.5625], ["C", "2a", 0.9078, 0.2669, 0.9633], ["P", "2a", 0.1573, 0.4295, 0.7745], ["P", "2a", 0.5756, 0.3159, 0.3728], ["P", "2a", 0.7423, 0.2845, 0.1784], ["O", "2a", 0.0341, 0.269, 0.6753], ["O", "2a", 0.0979, 0.4106, 0.3258], ["O", "2a", 0.2055, 0.3672, 0.2262], ["O", "2a", 0.2834, 0.269, 0.8686], ["O", "2a", 0.4598, 0.1859, 0.3774], ["O", "2a", 0.543, 0.2435, 0.2625], ["O", "2a", 0.5649, 0.3814, 0.877], ["O", "2a", 0.5922, 0.1753, 0.0855], ["O", "2a", 0.7284, 0.2112, 0.4675], ["O", "2a", 0.751, 0.4126, 0.6748], ["O", "2a", 0.7747, 0.2086, 0.2906], ["O", "2a", 0.863, 0.1541, 0.1817]], "relaxed_in": "r²SCAN+rVV10", "starting_structure": "a measured one from the Crystallography Open Database"}, "values": {"r²SCAN_gap_without_the_coupling_eV": 5.37, "r²SCAN_gap_with_the_coupling_eV": 5.37, "valence_top_at": "zone-boundary point k = (0, 0.5, 0)", "conduction_bottom_at": "Γ", "valence_spin_splitting_meV": 0, "valence_spin_splitting_coefficient_α_eV_Å": "under 0.05", "conduction_spin_splitting_meV": 0, "conduction_spin_splitting_coefficient_α_eV_Å": "under 0.05"}, "ground_state": {"method": "r²SCAN+rVV10", "program": "dft", "energy_above_hull_meV_per_atom": 43, "magnetic_order": "none"}, "notes_on_the_results": {"notes": ["Without the coupling, neither edge is a threefold level that lies clear of the other bands, so no split-off energy is given.", "Spins at the valence edge: the band's two branches lie within 1 meV of each other. Near the zone-boundary point k = (0, 0.5, 0) they have no splitting that is linear in k, or one with a coefficient under 0.05 eV Å. The fit gives about 0.008, which is too small to be resolved here.", "Spins at the conduction edge: the band's two branches lie within 1 meV of each other. Near Γ they have no splitting that is linear in k, or one with a coefficient under 0.05 eV Å."]}, "run_times": {"this_property": ["r²SCAN single point, 2 runs (80 atoms): 11 s (16 k-points) and 35 s (60 k-points) on 16 vCPUs (AMD EPYC).", "r²SCAN single point with band energies, 2 runs (80 atoms, 16 k-points): 29 s (bands at 21 k-points) and 49 s (bands at 62 k-points) on 16 vCPUs (AMD EPYC).", "r²SCAN+SOC single point with band energies (80 atoms, 16 k-points, with a search for the band edges over many further k-points): 5.5 min on 16 vCPUs (AMD EPYC).", "Together these used 2.0 vCPU-hours."]}}